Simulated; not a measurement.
{"formula": "Hf2AuP", "space_group": "R-3m", "property": "orbital make-up of the electronic states", "method": {"name": "r²SCAN, with Löwdin's projections of the states", "program": "our DFT code", "known_error": "In our tests on 61 crystals, our DFT code and VASP agreed within 0.05 eV on a centre and 1 point on a share nine times in ten, but another choice of orbitals often changes a share by 10 to 60% of itself, and typically moves a centre by 0.1 eV, or by 0.3 for an early metal's d and 0.7 for a metal's p."}, "notes": ["Our DFT code projects the states on free atoms' orbitals, made orthogonal by Löwdin's method, and our own script averages over energy, so counts and shares are approximate.", "A shell's centre is the mean energy of the middle 80% of its filled states, over all its element's atoms, and its marks are the means around their 10% and 90% points. Its count includes its share of the bonds, so a formally empty shell has one too.", "Energies are from the Fermi level, and states are counted down to −12 eV, or −17 for Hf 5d and P 3p. A shell may have gaps between its marks, so its centre is a mean and needn't be a level. Weight in a distant band can pull a mark far out, and the centre too.", "Densities of states are of both spins, and are converged to about 5%, except beside narrow peaks and in dips. Those at the Fermi level are averaged over about 0.1 eV, so beside a steep edge they take in its tail.", "The rest of the states lies in shells that aren't named, such as most elements' outer s, or in no orbital, as between the atoms. Most metals' empty p shells aren't projected on, so their neighbours' counts and shares take in part of that weight.", "These states are calculated without spin–orbit coupling, which would split Au 5d and Hf 5d."], "structure": {"cell": {"a": 3.578, "c": 20.922}, "sites": [["Hf", "6c", 0, 0, 0.2381], ["Au", "3a", 0, 0, 0], ["P", "3b", 0, 0, 0.5]], "relaxed_in": "r²SCAN", "starting_structure": "a calculated one from the Alexandria database"}, "values": {"filled_shells": {"Hf 5d": {"electrons_per_atom": 3.1, "centre_eV": -3.07, "lower_mark_eV": -7.4, "upper_mark_eV": -0.5}, "Au 5d": {"electrons_per_atom": 9.5, "centre_eV": -5.17, "lower_mark_eV": -5.9, "upper_mark_eV": -3.9}, "P 3p": {"electrons_per_atom": 3.7, "centre_eV": -4.49, "lower_mark_eV": -6.5, "upper_mark_eV": -3.0}}, "states_at_the_fermi_level_per_eV_per_atom": 0.36, "mean_states_per_eV_per_atom_in_ranges_from_the_fermi_level": {"−1.5 to 0 eV": 0.53, "−0.3 to 0 eV": 0.35, "0 to 0.3 eV": 0.39, "0 to 1.5 eV": 0.55}, "shares_at_the_fermi_level_percent": {"Hf 5d": 77, "Au 5d": 6, "P 3p": 4, "the rest": 13}, "states_at_the_fermi_level_per_eV_per_atom_of_its_element": {"Hf 5d": 0.56, "Au 5d": 0.092, "P 3p": 0.053}}, "ground_state": {"method": "r²SCAN", "program": "our DFT code", "energy_above_hull_meV_per_atom": 106, "magnetic_order": "none"}, "notes_on_the_results": {"notes": ["Within 1.5 eV of the Fermi level the density of states, per eV and atom and averaged over about 0.1 eV, is highest (0.78) at −0.90 eV. It stays above half of that from −1.68 to −0.48 eV, which reaches beyond those 1.5 eV. Within 1.5 eV of the Fermi level it is lowest (0.31) at −0.30 eV."]}, "run_times": {"this_property": ["Our DFT code, r²SCAN single point with density of states (4 atoms, 12×12×12 k-mesh, 21×21×21 k-mesh for the density of states): 13 s on 16 vCPUs (AMD EPYC)."]}}